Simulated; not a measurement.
{"film": "amorphous Ga–Zn oxide (Ga:Zn = 2:1)", "defect": "an oxygen vacancy", "method": "Plane-wave PAW DFT in VASP 6.6.1, with the potentials In_d, Ga_d_GW, Zn, O and H, at 450 eV, in a periodic amorphous cell of about 72 metal atoms, made self-consistent at the one k-point (¼, ¼, ¼). Each run begins with a rough one in PBEsol, which in a charged cell gives a BRMIX warning, as it starts from neutral atoms. Every run is a single point at a structure that r²SCAN relaxed in our DFT code, in a cell that a learned potential had quenched. A defect's structure is a minimum from a search about one site. It needn't be the lowest there, nor its charge the stable one. The cell has one defect for about 100 O, and a uniform background cancels any charge. Its O are matched to the perfect film's by the least movement, which also names any vacant site, and a distance from the defect is from the nearest of that site and its H. The O K edge is the absorption of X-rays by one O's 1s electron, in the dipole approximation, as the mean of three polarisations. The cell is made self-consistent, without spin, with a whole 1s electron or half of one taken from that O and from the cell, in the meta-GGA r²SCAN or LAK. With that density held, the empty levels are found at four special k-points. A line's energy is its level, plus the cost in total energy of the whole hole in the same functional, plus one constant for each method, which puts crystalline ZnO's highest peak at 537.6 eV, the median of seven published spectra, which span 1.1 eV. Lines are Gaussians, 1 eV wide at half height, and there are no vibrations or excitations of a second electron. Everything is for 528 to 548 eV. The edge is where the cross-section first reaches 0.25 Mb, the mean energy is weighted by it, and a peak is a maximum that stands out by 3% of the highest. An initial-state shift is the depth of r²SCAN's 1s level with no hole, less the mean in the perfect cell. For that, the levels of the half of the atoms that lie furthest from the defect are aligned with the perfect cell's. The O is the hydroxyl's, or at a vacancy the one within 4 Å whose level the vacancy changes most, up or down. It's compared with the O at the same site of the perfect film. A film's spectrum would be the mean over all its O. In, Ga and Zn count as bonded to O within 2.65, 2.35 and 2.5 Å, and to H within 2.45, 2.2 and 2.25, and H to O within 1.3.", "film's_making": "The film is modelled by 8 cubic, periodic and stoichiometric cells of 168 atoms, with no surface and no hydrogen of their own. A learned potential cooled each from a melt, at 10 K/ps from 1,900 to 700 K, at no pressure. r²SCAN relaxed the cells to zero pressure, though a cube keeps a shear stress of about 1 GPa, and aged them: it put a vacancy (neutral, and +2) or a proton at each O, or a hydride beside each metal atom, relaxed, undid that and relaxed again, and kept any form that was over 0.04 eV lower with no O–O or metal–metal bond. A wider search can still find lower ones. A sputtered or ALD film isn't made so, and its structure may differ.", "known_errors": "At three sites in r²SCAN with a whole hole, a 3×3×3 mesh in place of the four k-points changed the cross-section by 1% on average, and moved the edge and peaks by at most 0.1 eV, though a faint peak can come or go. No larger cell was tried, and no second code has repeated a spectrum.", "lab_check": "Six measured peaks of crystalline β-Ga₂O₃, In₂O₃ and Mg(OH)₂ were compared with our nearest ones. On the scale that we had fixed beforehand, from the highest peaks of ZnO and MgO, r²SCAN's with a whole hole were 1.0 eV off on average, or 30% of the peaks' spacing, which misses our bar of 15%. That matched different peaks of MgO, so after seeing the spectra we set the scale here on ZnO alone. On it the miss is 0.5 eV (15%) with a whole hole in either functional, which is no fresh test. Half a hole does as well on the oxides, but gives no separate first peak in the hydroxide. The heights weren't checked, and we found no measured spectrum of a film like these or of a defect.", "series": "O K edges: oxygen vacancies in amorphous Ga–Zn oxide (Ga:Zn = 2:1)", "cell": {"name": "cell 7, site 112", "atoms_with_no_defect": "Ga48 Zn24 O96", "side_Å": 12.9, "film's_density_g/cm³": 5.08}, "charge": "0", "metals_about_the_vacant_site_in_the_perfect_film": "Ga2Zn", "atoms_within_4_Å_of_the_defect_or_described_below,_by_their_numbers_in_this_cell,_xyz_in_Å": "the vacant site: 0.00 0.00 0.00; Zn 51: -0.27 0.84 -1.22; Ga 41: 1.07 -1.11 -0.18; Ga 13: -1.69 -0.74 0.03; O 87: 1.80 -0.59 1.57; O 86: -2.26 0.47 -1.27; O 91: 0.31 -2.52 0.91; O 166: -2.16 -0.42 1.72; O 108: -0.40 2.68 -0.78; O 107: 0.49 -2.01 -1.92; Ga 36: 1.49 0.91 2.54; O 106: 0.47 0.71 -3.05; O 122: 2.85 -1.23 -0.88; O 161: 1.10 2.52 1.81; O 137: -2.29 -2.33 -0.70; Ga 34: 0.62 -1.88 2.69; Ga 38: 1.07 3.20 0.12; Ga 8: 1.00 -0.99 -3.37; O 82: 0.40 -0.15 3.68; Zn 48: -1.72 0.13 3.52", "O": "atom 91", "is": "the most changed O within 4 Å", "neighbours_(and_how_many_O_each_metal_has)": "Ga at 1.82 Å (4 O), Ga at 1.92 Å (5 O), Ga at 1.94 Å (4 O)", "from_the_defect_Å": 2.7, "in_the_perfect_film": "Ga at 1.83 Å (4 O), Ga at 1.89 Å (4 O), Ga at 1.91 Å (5 O)", "moved_from_there_Å": 0.16, "initial-state_shift_in_r²SCAN_eV": 0.0, "of_which_the_change_from_the_perfect_film_eV": -0.43, "absorption_in_the_perfect_film": {"cross-section_in_Mb_at_every_0.5_eV_from_528_eV": {"r²SCAN, whole hole": "0.00 0.00 0.00 0.00 0.00 0.00 0.00 0.00 0.02 0.07 0.19 0.39 0.68 1.07 1.31 1.27 1.16 1.03 0.93 0.87 0.78 0.70 0.64 0.64 0.72 0.77 0.66 0.56 0.51 0.47 0.40 0.33 0.30 0.29 0.28 0.28 0.28 0.27 0.27 0.31 0.34", "r²SCAN, half a hole": "0.00 0.00 0.00 0.00 0.00 0.00 0.00 0.01 0.03 0.09 0.18 0.29 0.46 0.66 0.90 1.21 1.30 1.23 1.17 1.10 1.01 0.88 0.77 0.79 0.95 0.99 0.87 0.78 0.73 0.65 0.54 0.45 0.42 0.38 0.37 0.36 0.32 0.30 0.33 0.36 0.37", "LAK, whole hole": "0.00 0.00 0.00 0.00 0.00 0.00 0.00 0.00 0.02 0.08 0.20 0.39 0.67 1.07 1.31 1.28 1.14 0.97 0.86 0.82 0.74 0.67 0.63 0.63 0.69 0.70 0.61 0.55 0.50 0.46 0.39 0.33 0.30 0.30 0.28 0.28 0.28 0.27 0.27 0.31 0.33"}, "peaks_in_eV_(and_Mb)": {"r²SCAN, whole hole": "535.1 (1.32), 540.4 (0.77)", "r²SCAN, half a hole": "535.9 (1.30), 540.3 (1.00)", "LAK, whole hole": "535.1 (1.32), 540.3 (0.71)"}, "edge_eV": {"r²SCAN, whole hole": 533.17, "r²SCAN, half a hole": 533.34, "LAK, whole hole": 533.15}, "mean_energy_eV": {"r²SCAN, whole hole": 538.79, "r²SCAN, half a hole": 539.33, "LAK, whole hole": 538.79}}, "absorption_with_the_defect": {"cross-section_in_Mb_at_every_0.5_eV_from_528_eV": {"r²SCAN, whole hole": "0.00 0.00 0.00 0.00 0.00 0.00 0.00 0.02 0.08 0.19 0.33 0.45 0.66 0.93 1.17 1.27 1.12 1.01 0.93 0.78 0.67 0.64 0.61 0.69 0.83 0.76 0.56 0.45 0.41 0.38 0.36 0.36 0.35 0.34 0.32 0.31 0.31 0.32 0.34 0.36 0.39", "r²SCAN, half a hole": "0.00 0.00 0.00 0.00 0.00 0.00 0.02 0.05 0.11 0.21 0.28 0.36 0.48 0.65 0.98 1.21 1.19 1.19 1.14 1.02 0.88 0.76 0.73 0.91 1.11 0.99 0.75 0.61 0.55 0.50 0.49 0.48 0.46 0.42 0.39 0.35 0.35 0.38 0.40 0.43 0.44", "LAK, whole hole": "0.00 0.00 0.00 0.00 0.00 0.00 0.00 0.03 0.10 0.20 0.32 0.44 0.63 0.90 1.20 1.32 1.11 0.94 0.84 0.72 0.64 0.60 0.60 0.68 0.77 0.69 0.54 0.44 0.40 0.37 0.36 0.36 0.35 0.34 0.32 0.32 0.31 0.31 0.33 0.36 0.38"}, "peaks_in_eV_(and_Mb)": {"r²SCAN, whole hole": "535.4 (1.27), 540.1 (0.84)", "r²SCAN, half a hole": "535.6 (1.22), 540.1 (1.11)", "LAK, whole hole": "535.4 (1.33), 540.0 (0.77)"}, "edge_eV": {"r²SCAN, whole hole": 532.71, "r²SCAN, half a hole": 532.72, "LAK, whole hole": 532.69}, "mean_energy_eV": {"r²SCAN, whole hole": 538.84, "r²SCAN, half a hole": 539.27, "LAK, whole hole": 538.83}}, "change_from_the_perfect_film_eV": {"edge": {"r²SCAN, whole hole": -0.45, "r²SCAN, half a hole": -0.62, "LAK, whole hole": -0.45}, "mean energy": {"r²SCAN, whole hole": 0.05, "r²SCAN, half a hole": -0.06, "LAK, whole hole": 0.04}}, "run_times": ["r²SCAN ground state, with core levels and field gradients, in VASP, 2 runs (167 to 168 atoms): 407 to 568 s each on 16 vCPUs (AMD EPYC).", "r²SCAN single point with a core hole, and its absorption at that density, in VASP, 2 runs (167 to 168 atoms): 1,527 to 1,796 s each on 16 vCPUs (AMD EPYC).", "r²SCAN single point with half a core hole, and its absorption at that density, in VASP, 2 runs (167 to 168 atoms): 1,417 to 2,089 s each on 16 vCPUs (AMD EPYC).", "LAK single point with a core hole, and its absorption at that density, in VASP, 2 runs (167 to 168 atoms): 1,879 to 3,069 s each on 16 vCPUs (AMD EPYC).", "LAK ground state, with core levels and field gradients, in VASP, 2 runs (167 to 168 atoms): 659 to 702 s each on 16 vCPUs (AMD EPYC, Intel Xeon)."]}